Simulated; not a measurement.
{"formula": "Ca2Ru2O7", "space_group": "Ima2", "property": "lattice thermal conductivity", "of": {"temperature_K": 600}, "method": {"name": "the phonons' Boltzmann equation with three-phonon, four-phonon and isotope scattering but none by spins, and wave-like tunnelling between branches, on forces from r²SCAN", "program": "The DFT code, phono3py 4.13 and FourPhonon 1.3, with our own scripts for the force constants", "known_error": "In our tests near 300 K, some in PBEsol, crystals that were too anharmonic for this method or had imaginary modes came out at 0.3 to 4 times the measured value."}, "notes": ["The crystal is taken as perfectly ordered, and any mixing of its elements on one kind of site, as in a solid solution, would usually lower the conductivity, and greatly if their masses differ widely.", "The forces are those of the antiferromagnetic state that was calculated, at 0 K. Heat that the spins carry is left out, and so is their scattering of phonons. That scattering would lower the lattice's part, above all where the spins are disordered. In our test at 300 K, MnF₂, MnO and MnTe, and NiO and Fe₂O₃ with a U, came out at 0.7 to 1.4 times their measured conductivities, but Cr₂O₃ at 3.4 times.", "An element's sites are numbered in the order in which the structure lists them.", "Wavevectors q are in the reciprocal axes of the conventional cell. After ≡ comes the shortest equivalent one.", "The remaining notes are on the crystal's structure and ground state.", "r²SCAN can choose the wrong magnetic order, or give one to a crystal that really has none."], "caution": "Some of these results are doubtful; see the notes after them.", "structure": {"cell": {"a": 10.087, "b": 7.385, "c": 7.158}, "sites": [["Ca", "4a", 0, 0, 0], ["Ca", "4b", 0.25, 0.2316, 0.2523], ["Ru", "4a", 0, 0, 0.5037], ["Ru", "4b", 0.25, 0.7497, 0.7536], ["O", "4b", 0.25, 0.6631, 0.5013], ["O", "8c", 0.0949, 0.229, 0.5], ["O", "8c", 0.1173, 0.57, 0.2031], ["O", "8c", 0.1186, 0.5609, 0.7931]], "relaxed_in": "r²SCAN", "starting_structure": "a guess, made by putting other elements into another crystal's structure, and relaxing or resizing it with learned potentials"}, "values": {"conductivity_W_per_m_K": null}, "ground_state": {"method": "r²SCAN", "program": "dft", "energy_above_hull_meV_per_atom": 0, "magnetic_order": "antiferromagnetic"}, "notes_on_the_results": {"notes": ["The conductivity isn't settled, since at 600 K the calculated widths of its phonons are on average 13.1% of their frequencies, and we trust this perturbation theory only up to 8%. Without four-phonon scattering, whose calculated rates are unsure once they are so high, the mean width would be 7.3%. The fitted force constants give no imaginary phonon.", "The solution itself came to 1.47 W/(m K), as a mean over directions. That and the figures below may be far off, and count as no values. In our tests, crystals that were too anharmonic mostly came out at 0.4 to 0.9 times their measured conductivities, but CuI at 4 times. The force constants were fitted to the forces in 36 randomly displaced supercells, with Born charges found by perturbation theory with PBEsol+U, on the crystal as relaxed in that, with a U of 3.5 eV on Ru.", "By direction, the solution came to 1.64 W/(m K) along a, 1.41 along b and 1.38 along c.", "The heat capacity is 3.18 MJ/(m³ K). In displacements as large as classical thermal motion's, the cubic forces are 22% of the harmonic ones. The strongest bonds set that figure, which says little of a loosely held atom. Over all the modes, most of which carry little heat, the phonons' widths are on average 13.1% of their frequencies, and would be 7.3% without four-phonon scattering. Four-phonon collisions make 31% of the scattering of those that carry the heat.", "Half of the heat is carried by phonons below 56 cm⁻¹, and nine tenths below 372, in a spectrum that reaches 823. Half is carried by free paths of over 5.2 nm, in modes that hold 0.22% of the heat capacity. Half is carried by phonons that are faster than 3.3 km/s, and half by those that live longer than 1.7 ps. These medians follow whichever modes still carry the heat, so more scattering can raise them.", "By frequency, in steps of 100 cm⁻¹ from zero, the shares of the heat are 60, 15, 9, 7, 3 and 2%, with 3% above 600. By branch, counted from the lowest at each wavevector, the first 6 carry 29, 23, 7, 1, 1 and 2%, and the other 60 together 38%.", "These are the 8 modes with the largest shares of the heat on this mesh of 250 wavevectors, each with its number of equivalent wavevectors, its frequency, speed and lifetime, and their joint share: branch 1 at q = (0, 1/5, 0), ×2, 35 cm⁻¹, 3.9 km/s, 15 ps, 10.8%; branch 2 at q = (1/5, 0, 0), ×2, 30 cm⁻¹, 4.7 km/s, 11 ps, 7.3%; branch 3 at q = (1/5, 0, 0), ×2, 47 cm⁻¹, 6.7 km/s, 3.7 ps, 4.9%; branch 1 at q = (1/5, 1/5, 0), ×4, 41 cm⁻¹, 3.4 km/s, 5.5 ps, 4.4%; branch 2 at q = (1/5, 1/5, 0), ×4, 46 cm⁻¹, 3.9 km/s, 4.0 ps, 4.4%; branch 1 at q = (0, 0, 1/5), ×2, 34 cm⁻¹, 3.5 km/s, 7.2 ps, 4.3%; branch 1 at q = (1/5, 0, 0), ×2, 29 cm⁻¹, 4.2 km/s, 6.3 ps, 3.3%; branch 2 at q = (0, 1/5, 0), ×2, 38 cm⁻¹, 3.9 km/s, 4.3 ps, 3.0%. The modes nearest Γ also stand for the longer waves that the mesh misses, so their shares, and those of the lowest frequencies, depend on the mesh. The four-phonon rates are sampled at random, so the lifetime and share of a mode that is scattered mostly that way can be far off.", "It would be 30% higher without four-phonon scattering, the same with one isotope of each element, and the same by relaxation times. Tunnelling between modes gives 63% of it, or 0.92 W/(m K), which is left out of the shares of the heat above. Our own correction for the longest sound waves, which phono3py's mesh samples poorly, gives 7% of the conductivity. In grains of 100 nm, whose walls scatter every phonon, it is 1.39 W/(m K), or 95% as much. Of the heat in those grains, tunnelling aside, half is carried below 74 cm⁻¹ and nine tenths below 398, and the lowest three branches carry 52%. With the bulk crystal's tunnelling, the conductivity within such a grain is 1.55 W/(m K) along a, 1.29 along b and 1.34 along c. Tunnelling isn't calculated again for the mean values without four-phonon scattering, with one isotope of each element and in grains, but is held at 0.92 W/(m K).", "By the fitted force constants, the lowest optical mode at Γ is 76 cm⁻¹, with 95% of its kinetic energy on Ca (59% on Ca1 and 35% on Ca2); and the lowest mode of the waves that double the cell, at the zone-boundary point q = (0, 0, 1) ≡ (1, 0, 0), is 40 cm⁻¹, with 54% of its kinetic energy on O (26% on O3 and 12% on O2), 35% on Ru (35% on Ru1) and 11% on Ca. Under 40 cm⁻¹ the fit can be off by tens of cm⁻¹, and can hide a weak instability.", "At 600 K its phonons are strongly damped. Heat then also shifts their frequencies, which is left out, and can change the value by a third or more.", "A separate calculation of its harmonic spectrum, by frozen waves, found no imaginary mode at its own wavevectors.", "The remaining notes are on the crystal's structure and ground state.", "The crystal's relaxation began in space group Imma with 22 atoms in the primitive cell, and didn't keep that symmetry.", "Without a U, the gap in r²SCAN of a compound with moments on an open d shell can be several times too narrow.", "The ground state leaves out spin–orbit coupling, which is strong on Ru, and can change or remove the moments, and with them the order and any gap."]}, "run_times": {"this_property": ["Drawing of randomly displaced supercells: 3 s on 4 vCPUs (AMD EPYC).", "r²SCAN single point, 40 runs (spin-polarised): from 2.5 min (132 atoms, 12 k-points) to 15 min (220 atoms, 20 k-points) on 16 vCPUs (AMD EPYC), summing to 4.6 h.", "PBEsol+U single point (44 atoms, 24 k-points, spin-polarised): 49 s on 4 vCPUs (AMD EPYC).", "PBEsol+U single point, 2 runs (44 atoms, spin-polarised): 57 s (72 k-points) and 94 s (128 k-points) on 16 vCPUs (AMD EPYC).", "PBEsol+U relaxation (44 atoms, 36 k-points, spin-polarised, 6 steps): 86 s on 16 vCPUs (AMD EPYC).", "PBEsol+U single point with band energies, 3 runs (44 atoms, 72 k-points, spin-polarised): from 76 s (bands at 6 k-points) to 2.9 min (bands at 72 k-points) on 16 vCPUs (AMD EPYC), summing to 5.6 min.", "PBEsol+U DFPT permittivity and Born charges with their ground state (44 atoms, 72 k-points, 288-point k-mesh for the field's response in a reduced basis, spin-polarised): 24 min on 32 vCPUs (Intel Xeon).", "phono3py and FourPhonon, phonon Boltzmann transport with three-phonon scattering and randomly sampled four-phonon processes, after a fit of force constants to given forces (22 atoms, 250 three-phonon q-points): 6.3 min on 16 vCPUs (Intel Xeon).", "Together these used 91 vCPU-hours."]}}